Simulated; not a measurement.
{"formula": "MnIr6Ga5", "space_group": "Immm", "property": "magnetic ground state among collinear orders", "method": {"name": "r²SCAN", "program": "dft", "known_error": "On metals of V to Ni other than oxides and halides in our tests, it told rightly whether a magnet has a net moment or is an antiferromagnet in 82 of 96, made strong magnets' net moments 14% too large on average, and gave moments to 13 of 22 that have no magnetic order. Its competing phases and elements may have used any of our builds. Put on one zero, their energies agreed within 0.13 meV per atom in nine of ten, but about one magnetic run in fifty ended in another state."}, "notes": ["The moments are spins alone, and a site's is that within a sphere whose radius is about 0.4 of its atom's shortest bond.", "A label such as Ir1 counts that element's sites, in the structure's order.", "The values with spin–orbit coupling rest on a further run, with no atom moved and the spins started along c. All the others leave it out.", "Plain r²SCAN's moments in the antiferromagnetic metals that we tested were about right where the measured ones are large, but 1 to 2 μB too high where those are about 2 μB or less. Plain r²SCAN also gives moments, small or large, to many metals that have no magnetic order."], "caution": "Some of these results are doubtful; see the notes after them.", "structure": {"cell": {"a": 4.273, "b": 6.065, "c": 12.827}, "sites": [["Mn", "2a", 0, 0, 0], ["Ir", "4h", 0, 0.2421, 0.5], ["Ir", "8l", 0, 0.2534, 0.1694], ["Ga", "2d", 0.5, 0, 0.5], ["Ga", "4i", 0, 0, 0.3321], ["Ga", "4j", 0.5, 0, 0.1607]], "relaxed_in": "r²SCAN", "starting_structure": "a calculated one from the Alexandria database"}, "values": {"magnetic_order": "antiferromagnetic", "kind_of_order_is_decided_in_this_method": false, "net_moment_μB_per_formula_unit": 0.0, "site_moments_μB": {"Mn": [3.93, -3.93], "Ir1": [0.17, -0.17], "Ir2": [0.11, -0.11, 0.08, -0.08]}, "with_spin_orbit": {"sizes_of_spin_moments_μB": {"Mn": 3.9, "Ir": 0.11}}, "without_it_on_the_same_k_points": {"sizes_of_spin_moments_μB": {"Mn": 3.91, "Ir": 0.12}}, "list_of_orders": [{"order": "parallel spins", "energy_meV_per_magnetic_atom": 0}, {"order": "spins opposed in none of the Mn–Mn pairs at 4.28 Å, all at 6.06 Å and 2/3 at 7.41 Å", "energy_meV_per_magnetic_atom": 7.8}, {"order": "the ground state's order (spins opposed in none of the Mn–Mn pairs at 4.28 Å, none at 6.06 Å and 1/3 at 7.41 Å)", "energy_meV_per_magnetic_atom": 8.4}, {"order": "spins opposed in all of the Mn–Mn pairs at 4.28 Å, all at 6.06 Å and 1/3 at 7.41 Å", "energy_meV_per_magnetic_atom": 11.8}]}, "ground_state": {"method": "r²SCAN", "program": "dft", "energy_above_hull_meV_per_atom": 0}, "notes_on_the_results": {"notes": ["By their coarse meshes of k-points, the list's energies can be several meV off.", "The magnetic order is undecided, since the lowest states are too close to rank with confidence. One of them has a net moment of 4.7 μB per formula unit, and the values are for another. Spins are parallel out to 6.07 Å, and opposed in 1/3 of the Mn–Mn pairs at 7.41 Å and in none at 8.55 Å. The spins form (001) layers 6.4 Å apart, two up and two down.", "This is the lowest state found from six collinear starts. The list's distances and energies, per Mn, are from rougher runs with fewer k-points, on the structure relaxed from parallel spins. With the two compared states relaxed and with the full k-points, this state lies 3.4 meV per Mn below parallel spins. The list leaves out further states, from +16.9 up."]}}